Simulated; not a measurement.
{"formula": "Na2Cu2TiTe4", "space_group": "C2/m", "property": "magnetic ground state among collinear orders", "method": {"name": "r²SCAN+rVV10", "program": "dft", "known_error": "On metals with no moment on V to Ni or in an f shell in our tests, it told rightly whether a magnet has a net moment or is an antiferromagnet in 4 of 7, gave moments to 7 of 18 that have no magnetic order, and made weak magnets' moments several times too large. Its competing phases and elements may have used any of our builds. Put on one zero, their energies agreed within 0.13 meV per atom in nine of ten, but about one magnetic run in fifty ended in another state."}, "notes": ["The moments are spins alone, and a site's is that within a sphere whose radius is about 0.4 of its atom's shortest bond.", "The values with spin–orbit coupling rest on a further run, with no atom moved and the spins started along c. All the others leave it out."], "caution": "Some of these results are doubtful; see the notes after them.", "structure": {"cell": {"a": 15.122, "b": 4.008, "c": 7.825, "beta": 113.08}, "sites": [["Na", "4i", 0.1324, 0, 0.5718], ["Cu", "4i", 0.3087, 0, 0.0114], ["Ti", "2a", 0, 0, 0], ["Te", "4i", 0.2009, 0, 0.2072], ["Te", "4i", 0.488, 0, 0.2421]], "relaxed_in": "r²SCAN+rVV10", "starting_structure": "a calculated one from the Alexandria database"}, "values": {"magnetic_order": "antiferromagnetic", "kind_of_order_is_decided_in_this_method": false, "net_moment_μB_per_formula_unit": 0.0, "site_moments_μB": {"Ti": [0.31, -0.31]}, "with_spin_orbit": {"sizes_of_spin_moments_μB": {"Ti": 0.33}}, "without_it_on_the_same_k_points": {"sizes_of_spin_moments_μB": {"Ti": 0.29}}, "list_of_orders": [{"order": "the ground state's order (spins opposed in 2/3 of the Ti–Ti pairs at 7.82 Å)", "energy_meV_per_magnetic_atom": -1.1}, {"order": "parallel spins", "energy_meV_per_magnetic_atom": 0}, {"order": "spins opposed in all of the Ti–Ti pairs at 7.82 Å", "energy_meV_per_magnetic_atom": 0.4}, {"order": "spins opposed in 1/3 of the Ti–Ti pairs at 7.82 Å", "energy_meV_per_magnetic_atom": 2.3}]}, "ground_state": {"method": "r²SCAN+rVV10", "program": "dft", "energy_above_hull_meV_per_atom": 23}, "notes_on_the_results": {"notes": ["By their coarse meshes of k-points, the list's energies can be several meV off.", "The magnetic order is undecided, since the lowest states are too close to rank with confidence. The values are for one of them. Spins are parallel out to 4.01 Å, and opposed in 2/3 of the Ti–Ti pairs at 7.82 Å and in none at 8.02 Å. The spins form alternating (100) layers, 7.0 Å apart. DFT often gives a metal weak moments that the real one lacks, so this one's may not be real.", "This is the lowest state found from seven collinear starts. The list's distances and energies, per Ti, are from rougher runs with fewer k-points, on the structure relaxed from parallel spins. With the full k-points, and relaxed only where that promised a gain, this state lies 2.8 meV per Ti below parallel spins. Relaxing this order promised next to no gain, so its structure is the one to which the parallel start relaxed. The list leaves out the state without moments, which lies at +7.0.", "The ground state's bands, in r²SCAN+rVV10, touch or overlap only slightly, and that functional can close a real gap."]}}